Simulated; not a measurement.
{"series": "Knocking atoms off α-cristobalite SiO₂(101) with 4.9 single silanols per nm², then modified (added HF: 1 in the cell, or 0.6 per nm²), along the normal", "what_changes": "the kicked atoms", "about": "These values are gathered from the members' own records, and the series may have further members that aren't given here. A pair of members is compared in the methods that have both. The methods disagree on it if two put it in opposite orders, each by more than any stated margin, and it's otherwise too close to tell if one is within that margin. Signs are counted likewise. A percentage is null where the mean size is within the margin. Agreement between methods doesn't show that they're right.", "quantities": [{"quantity": "the least kick that takes it off, in eV", "methods_and_checks": ["Molecular dynamics in r²SCAN in VASP, on few k-points, with each threshold found to within 3%. Where surfaces are compared, each has one site, chosen for its few bonds to the host, and beside a foreign atom if any is. It needn't be the easiest site. A group's atoms all get the same velocity, and the threshold for a recoil of just one of them could be quite different. A sample was searched again in other functionals. Three thresholds in r²SCAN were checked against electron-beam damage. A threshold's largest part is the energy to free an atom, which was checked by 24 elements' cohesive energies, without zero-point or spin–orbit terms. In r²SCAN those are a mean of 0.36 eV (6%) off, and the differences between elements 0.51 eV (25%), of which 94% have the right sign. The three thresholds meet the marks that were set beforehand, and those differences miss theirs, of 20%. Neither check has a surface of this sort, so it's unchecked."], "members": [{"member": "F from atom 111, with 1 bond to Si", "r²SCAN": 8.45}, {"member": "SiF from atom 80, with 3 bonds to O", "note": "A weaker kick tears the group apart, so this doesn't show how strongly its leading atom is held. Its own record lists doubts.", "r²SCAN": 27.5}]}, {"quantity": "the frozen removal energy, in eV", "methods_and_checks": ["In VASP, on few k-points. The energy to take the kicked atoms far away with every atom frozen, theirs and the slab's, as single points on the r²SCAN structure. The slab and the free atoms are each neutral, and each the lowest that a few starting spins led to. The other methods start from r²SCAN's electronic states, and only rVV10 has long-range dispersion. Nothing relaxes, so it's more than a desorption energy. It can't be measured."], "members": [{"member": "F from atom 111, with 1 bond to Si", "r²SCAN": 7.15, "r²SCAN+rVV10": 7.2, "PBEsol": 7.46, "RPBE": 6.77, "HSE06": 7.01}, {"member": "SiF from atom 80, with 3 bonds to O", "note": "Its own record lists doubts.", "r²SCAN": 16.27, "r²SCAN+rVV10": 16.46, "PBEsol": 16.44, "RPBE": 14.77, "HSE06": 16.07}], "agreement": {"margin": 0.1, "all methods": {"on_each_member's_sign": {"agree": 2, "disagree": 0}, "on_each_pair's_order": {"agree": 1, "disagree": 0}}, "r²SCAN+rVV10 against r²SCAN": {"on_each_member's_sign": {"agree": 2, "disagree": 0}, "on_each_pair's_order": {"agree": 1, "disagree": 0}, "mean_difference": 0.12, "mean_absolute_difference_as_percent_of_the_mean_size": 1.0, "mean_absolute_difference_in_changes_between_members_as_percent_of_their_mean_size": 1.5}, "PBEsol against r²SCAN": {"on_each_member's_sign": {"agree": 2, "disagree": 0}, "on_each_pair's_order": {"agree": 1, "disagree": 0}, "mean_difference": 0.24, "mean_absolute_difference_as_percent_of_the_mean_size": 2.0, "mean_absolute_difference_in_changes_between_members_as_percent_of_their_mean_size": 1.5}, "RPBE against r²SCAN": {"on_each_member's_sign": {"agree": 2, "disagree": 0}, "on_each_pair's_order": {"agree": 1, "disagree": 0}, "mean_difference": -0.94, "mean_absolute_difference_as_percent_of_the_mean_size": 8.0, "mean_absolute_difference_in_changes_between_members_as_percent_of_their_mean_size": 12.3}, "HSE06 against r²SCAN": {"on_each_member's_sign": {"agree": 2, "disagree": 0}, "on_each_pair's_order": {"agree": 1, "disagree": 0}, "mean_difference": -0.17, "mean_absolute_difference_as_percent_of_the_mean_size": 1.5, "mean_absolute_difference_in_changes_between_members_as_percent_of_their_mean_size": 0.7}}}]}